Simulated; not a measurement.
{"formula": "C4H6N3NaO6", "space_group": "P2_1/c", "property": "band gap", "method": {"name": "HSE06, without phonons or spin–orbit coupling, but for the values that name the coupling", "program": "dft", "known_error": "In our tests on crystals other than halides to which it gave 4 to 6 eV, HSE06 missed 14 measured band gaps by 0.4 eV on average, nearly always too narrow, and 28 edges of absorption by as much, either way."}, "notes": ["Coordinates of k are in the reciprocal axes of the conventional cell."], "structure": {"cell": {"a": 6.653, "b": 10.549, "c": 12.77, "beta": 117.55}, "sites": [["Na", "4e", 0.2448, 0.0707, 0.4967], ["C", "4e", 0.2354, 0.1403, 0.9112], ["C", "4e", 0.2495, 0.1211, 0.0294], ["C", "4e", 0.2676, 0.0102, 0.0944], ["C", "4e", 0.2782, 0.6258, 0.5699], ["O", "4e", 0.158, 0.5444, 0.1275], ["O", "4e", 0.224, 0.2511, 0.8752], ["O", "4e", 0.2387, 0.0413, 0.8549], ["O", "4e", 0.2614, 0.6536, 0.4658], ["O", "4e", 0.2993, 0.706, 0.6431], ["O", "4e", 0.3455, 0.5945, 0.9061], ["N", "4e", 0.2436, 0.2201, 0.0936], ["N", "4e", 0.2571, 0.1689, 0.1903], ["N", "4e", 0.2711, 0.0447, 0.196], ["H", "4e", 0.1923, 0.5105, 0.2048], ["H", "4e", 0.2194, 0.6302, 0.1401], ["H", "4e", 0.249, 0.2195, 0.2597], ["H", "4e", 0.249, 0.5702, 0.4159], ["H", "4e", 0.2988, 0.5756, 0.8234], ["H", "4e", 0.3013, 0.6809, 0.9109]], "relaxed_in": "r²SCAN+rVV10", "starting_structure": "a measured one from the Crystallography Open Database"}, "values": {"band_gap_eV": 5.16, "gap_type": "direct", "valence_top_at": "zone-boundary point k = (0.5, 0, 0)", "conduction_bottom_at": "zone-boundary point k = (0.5, 0, 0)", "least_direct_gap_eV": 5.16, "band_gap_with_spin_orbit_eV": 5.16}, "ground_state": {"method": "r²SCAN+rVV10", "program": "dft", "energy_above_hull_meV_per_atom": 153, "band_gap_eV": 4.16, "magnetic_order": "none"}, "notes_on_the_results": {"notes": ["Spin–orbit coupling doesn't change the gap in r²SCAN on this structure, and so is taken not to change HSE06's.", "The remaining notes are on the crystal's structure and ground state.", "Its volume ends 5% smaller than in the measured structure from which it began. The calculation leaves out thermal and zero-point expansion."]}, "run_times": {"this_property": ["HSE06 single point with band energies (80 atoms, 12 k-points, bands at 6 k-points): 46 s on 32 vCPUs (AMD EPYC).", "r²SCAN single point, 2 runs (80 atoms): 7 s (12 k-points) and 24 s (54 k-points) on 16 vCPUs (AMD EPYC).", "r²SCAN single point with band energies, 3 runs (80 atoms, 12 k-points): from 13 s (bands at 10 k-points) to 43 s (bands at 60 k-points) on 16 vCPUs (AMD EPYC), summing to 74 s.", "r²SCAN+SOC single point with band energies (80 atoms, 12 k-points, with a search for the band edges over many further k-points): 43 s on 16 vCPUs (AMD EPYC).", "Together these used 64 vCPU-minutes.", "Of these, the runs added for a study of the band edges with spin–orbit coupling (methods run: r²SCAN, r²SCAN+SOC) used 39 vCPU-minutes.", "A calculation may also rest on runs that weren't added for it."]}}